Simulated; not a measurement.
{"formula": "Zr4ZnAlC2", "space_group": "P-6m2", "property": "electric field gradients and quadrupole couplings", "method": {"name": "r²SCAN", "program": "dft", "known_error": "In our tests on 74 crystals, 83 quadrupole couplings of various elements lay typically 10% from the measured ones, and within 25% four times in five, though small ones can be far off."}, "notes": ["The gradients are for atoms at rest. Vzz is the tensor's principal value of largest size. A coupling is the size of eQVzz/h, for the isotope's tabulated quadrupole moment Q (Stone, IAEA, INDC(NDS)-0833, 2021). A site's number counts its element's sites in the structure's order.", "At Zr1, Zr2, Zn and C, a coarser mesh of k-points may change the gradient by up to a quarter, or by 0.04 × 10²¹ V/m² where it is small."], "structure": {"cell": {"a": 3.315, "c": 14.496}, "sites": [["Zr", "2g", 0, 0, 0.336], ["Zr", "2h", "1/3", "2/3", 0.1605], ["Zn", "1a", 0, 0, 0], ["Al", "1d", "1/3", "2/3", 0.5], ["C", "2i", "2/3", "1/3", 0.2482]], "relaxed_in": "r²SCAN", "starting_structure": "a calculated one from the Open Quantum Materials Database"}, "values": {"sites": {"Zr1": {"Vzz_1e21_V_per_m2": 3.59, "asymmetry": 0.0, "isotope": "91Zr", "quadrupole_coupling_size_MHz": 15.3, "highest_NQR_line_MHz": 4.59}, "Zr2": {"Vzz_1e21_V_per_m2": 4.25, "asymmetry": 0.0, "isotope": "91Zr", "quadrupole_coupling_size_MHz": 18.1, "highest_NQR_line_MHz": 5.43}, "Zn": {"Vzz_1e21_V_per_m2": -11.5, "asymmetry": 0.0, "isotope": "67Zn", "quadrupole_coupling_size_MHz": 33.8, "highest_NQR_line_MHz": 10.1}, "Al": {"Vzz_1e21_V_per_m2": -5.29, "asymmetry": 0.0, "Vzz_axis": "along c", "isotope": "27Al", "quadrupole_coupling_size_MHz": 18.7, "highest_NQR_line_MHz": 5.62}, "C": {"Vzz_1e21_V_per_m2": 0.2, "asymmetry": 0.0}}}, "ground_state": {"method": "r²SCAN", "program": "dft", "energy_above_hull_meV_per_atom": 92, "magnetic_order": "none"}, "notes_on_the_results": {"notes": ["By Löwdin's projections, Al's p orbital along the axis of Vzz holds 1.05 electrons, and the two across it 0.65 each on average. These counts move charge from anions to cations, so they compare only between sites with like neighbours, and to about 0.03 electron. In our tests such counts followed large changes of a gradient, but not always those of about 10%."]}, "run_times": {"this_property": ["r²SCAN single point with electric field gradients (8 atoms, 3,750 k-points): 19 s on 16 vCPUs (Intel Xeon).", "r²SCAN single point with electric field gradients (8 atoms, 1,805 k-points): 41 s on 4 vCPUs (Intel Xeon).", "r²SCAN single point (8 atoms, 900 k-points): 34 s on 4 vCPUs (Intel Xeon).", "Together these used 10 vCPU-minutes."]}}